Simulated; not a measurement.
{"formula": "K2BaMnV2O8", "space_group": "P-3m1", "property": "relaxed structure and formation energy", "method": {"name": "r²SCAN+U (U = 1.7 eV on Mn and 1 eV on V)", "program": "dft", "known_error": "On oxides and halides with a U in our tests, it missed measured formation enthalpies by 0.03 eV per atom and volumes by 1% on average. Its competing phases and elements may have used any of our builds. Put on one zero, their energies agreed within 0.13 meV per atom in nine of ten, but about one magnetic run in fifty ended in another state."}, "notes": ["The energies of the metals with a U, and of O₂, F₂ and Cl₂, each have a shift that is fitted to measured formation enthalpies.", "A label such as O1 counts that element's sites, in the structure's order.", "The formation energy is relative to bcc K, bcc Ba, Mn's fitted energy, V's fitted energy and O₂'s fitted energy.", "Our list of phases has no other structure of this formula, so none was compared.", "In our tests on oxides of divalent Mn or Ni, the gap in r²SCAN with a U was mostly too narrow, by up to 1.8 eV.", "r²SCAN+U can choose the wrong magnetic order, or give one to a crystal that really has none."], "caution": "Some of these results are doubtful; see the notes after them.", "structure": {"cell": {"a": 5.707, "c": 7.367}, "sites": [["K", "2d", "1/3", "2/3", 0.3442], ["Ba", "1a", 0, 0, 0], ["Mn", "1b", 0, 0, 0.5], ["V", "2d", "1/3", "2/3", 0.7695], ["O", "2d", "1/3", "2/3", 0.9968], ["O", "6i", 0.1697, 0.8303, 0.6877]], "relaxed_in": "r²SCAN+U (U = 1.7 eV on Mn and 1 eV on V)", "before_relaxation": {"source": "a measured one from the Crystallography Open Database", "space_group": "P-3m1", "cell": {"a": 5.734, "c": 7.386}, "sites": [["K", "2d", "1/3", "2/3", 0.3409], ["Ba", "1a", 0, 0, 0], ["Mn", "1b", 0, 0, 0.5], ["V", "2d", "1/3", "2/3", 0.7681], ["O", "2d", "1/3", "2/3", 0.9921], ["O", "6i", 0.1702, 0.8298, 0.6876]]}}, "values": {"formation_energy_eV_per_atom": -2.604, "energy_above_hull_meV_per_atom": 0, "band_gap_eV": 3.02, "gap_is_direct": false, "least_direct_gap_eV": 3.15, "density_g_per_cm3": 4.0, "volume_Å3_per_atom": 14.84, "magnetic_order": "ferromagnetic", "kind_of_order_is_decided_in_this_method": false, "net_moment_μB_per_formula_unit": 5.0, "dimensions_of_bonding": 3, "is_polar": false, "nearest_neighbours_Å": {"V–O": 1.67, "Mn–O": 2.17, "K–O": 2.56, "Ba–O": 2.85}, "neighbours": {"K": "10 O (1 at 2.56, 6 at 2.86 and 3 at 3.00 Å)", "Ba": "12 O (6 at 2.85 and 6 at 3.29 Å)", "Mn": "6 O at 2.17 Å [MnO₆ octahedron, angles 84 to 96°]", "V": "4 O (1 at 1.67 and 3 at 1.73 Å) [VO₄ tetrahedron]", "O1": "1 V at 1.67 Å, 1 K at 2.56 Å and 3 Ba at 3.29 Å", "O2": "1 V at 1.73 Å, 1 Mn at 2.17 Å (V–O–Mn 161°), 1 Ba at 2.85 Å and 3 K (2 at 2.86 and 1 at 3.00 Å)"}, "shortest_distances_of_other_pairs_Å": {"K–V": 3.13, "K–Mn": 3.49, "Ba–Mn": 3.68, "Ba–V": 3.71, "Mn–V": 3.85}, "lowest_mixture_of_other_formulas": [{"formula": "KBaVO4", "space_group": "Pnma", "share_of_atoms": 0.5, "formation_energy_eV_per_atom": -2.813, "structure_is_from": "the Materials Project"}, {"formula": "KMnVO4", "space_group": "R-3", "share_of_atoms": 0.5, "formation_energy_eV_per_atom": -2.356, "structure_is_from": "our own calculations"}], "energy_above_that_mixture_meV_per_atom": -19}, "measured": ["Measured at an unlisted temperature: a = 5.734 Å and c = 7.386 Å (Sanjeewa et al., Journal of Solid State Chemistry, 2015; COD 1561563). The relaxed volume is 1.2% smaller. In the measured cell, the relaxed fractional coordinates put every atom within 0.04 Å of its measured place.", "Measured: volume 15.02 Å³/atom (293 K, diffraction)."], "notes_on_the_results": {"notes": ["A learned potential took the relaxation's first steps, and DFT finished it. Its relaxation looked for no distortion of lower symmetry, except any that an order of spins or orbitals brings. A separate calculation of its harmonic phonons, in the same method, gave an imaginary mode. That may mean that the crystal would distort at 0 K, but in a metal or a magnet it can also be only an error of that calculation. These values are for the structure as given.", "The hull is built from a list of measured and predicted phases of these elements, in the same method. Most of those were relaxed by a learned potential and then loosely by DFT, which in a few left the potential's cell as it was. Where a further search of such a phase's structure and magnetic order ended lower and lowers the hull, that result counts.", "Through its 12 O, Ba shares faces with 2 Mn, and edges with 6 Ba and 6 V. Through its 6 O, Mn shares faces with 2 Ba, and corners with 6 V. Through its 4 O, V shares edges with 3 Ba, and corners with 3 Mn. That count leaves out K.", "The relaxed crystal is itself among the listed phases, and the Materials Project or the COD lists a sample in its space group.", "The magnetic order is undecided, since the lowest states are too close to rank with confidence.", "The gap depends on the order: in r²SCAN+U and on the same k-points, another state, with opposed spins and no net moment, has a gap that is 0.05 eV wider.", "Occupations of the d shells' natural orbitals, out of 1 for each spin, with U = 1.7 eV on Mn and 1 eV on V: Mn, majority 0.99 × 3, 0.97 × 2 and minority 0.09 × 2, 0.03 × 3; V, majority 0.37, 0.36 × 2, 0.31 × 2 and minority 0.36, 0.34 × 2, 0.29 × 2.", "The band gap runs from the top of the valence bands at A in the majority spin to the bottom of the conduction bands at Γ in the other. The least direct gap within one spin lies at L."]}, "run_times": {"relaxation_and_ground_state": ["r²SCAN+U single point, 4 runs (spin-polarised): from 8 s (14 atoms, 48 k-points, light settings) to 21 s (28 atoms, 32 k-points, light settings) on 4 vCPUs (AMD EPYC), summing to 49 s.", "r²SCAN+U single point, 6 runs (spin-polarised): from 7 s (28 atoms, 24 k-points, light settings) to 24 s (56 atoms, 16 k-points, light settings) on 16 vCPUs (AMD EPYC), summing to 78 s.", "r²SCAN+U relaxation (14 atoms, 48 k-points, spin-polarised, 7 steps): 11 s on 16 vCPUs (AMD EPYC).", "r²SCAN+U single point with band energies, 2 runs (14 atoms, 288 k-points, spin-polarised): 11 s (bands at 13 k-points) and 12 s (bands at 38 k-points) on 16 vCPUs (AMD EPYC).", "Together these used 33 vCPU-minutes."]}}